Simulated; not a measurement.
{"formula": "Sc4SiC2S", "space_group": "P-6m2", "property": "Bader charges", "method": {"name": "r²SCAN, with Bader's analysis of the density", "program": "our DFT code", "known_error": "In our tests on over 100 crystals, our DFT code's and VASP's mean charges of an element differed by 0.01 e in the median, and by about 0.3 e at most, in perchlorates, where our DFT code's match a calculation with all the electrons."}, "notes": ["Sites are numbered by element in the order of the structure's list, and are given only where an element's atoms differ by 0.05 e or more.", "A Bader charge is not an oxidation state: in a salt it's usually smaller, and in an alloy it also counts how the atoms share the space.", "Our own script averages the atoms' charges, and gives any maximum of the density on a bond between two like atoms of a non-metal or metalloid to those atoms.", "Electrons between the atoms, as in an electride, count as an atom's unless the density has a maximum there."], "values": {"mean_charges_e": {"Sc": 1.73, "Si": -1.18, "C": -2.18, "S": -1.38}, "charges_of_unlike_sites_e": {"Sc1": 1.76, "Sc2": 1.69}, "mean_basin_volumes_Å3": {"Sc": 10.1, "Si": 29.0, "C": 17.8, "S": 22.8}}, "structure": {"cell": {"a": 3.379, "c": 12.912}, "sites": [["Sc", "2g", 0, 0, 0.3626], ["Sc", "2h", "1/3", "2/3", 0.1723], ["Si", "1a", 0, 0, 0], ["C", "2i", "2/3", "1/3", 0.2667], ["S", "1d", "1/3", "2/3", 0.5]], "relaxed_in": "r²SCAN", "starting_structure": "a calculated one from the Open Quantum Materials Database"}, "ground_state": {"method": "r²SCAN", "program": "our DFT code", "energy_above_hull_meV_per_atom": 71, "magnetic_order": "none"}, "run_times": {"this_property": ["Our DFT code, r²SCAN single point with Bader charges (8 atoms, 900 k-points): 21 s on 4 vCPUs (AMD EPYC)."]}}